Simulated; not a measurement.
{"formula": "CdIn2S4", "space_group": "Fd-3m", "property": "relaxed structure and ground state", "method": {"name": "optB86b-vdW", "program": "VASP 6.6.1", "in_general": "The crystal is relaxed with density functional theory in VASP, a plane-wave PAW code, using optB86b-vdW, a nonlocal van der Waals functional, with spin. DFT starts from a learned potential's guess (PET-MAD or PET-OMat) where that lies near the starting structure, and from the starting structure too where the guess goes far. A few collinear magnetic orders are tried wherever a moment survives, and the relaxation keeps the starting symmetry unless such an order lowers it. All this is at 0 K, for perfectly ordered crystals, without zero-point energy, spin–orbit coupling or a Hubbard U. VASP gives the energies, forces and stresses, and our own optimiser moves the atoms and the cell, with the stress corrected for the finite cutoff.", "caveats": ["It is calculated as a normal spinel, with all the Cd on the tetrahedral sites. Real samples can be partly inverted."]}, "structure": {"origin_choice": 2, "cell": {"a": 10.926}, "sites": [["Cd", "8a", 0.125, 0.125, 0.125], ["In", "16d", 0.5, 0.5, 0.5], ["S", "32e", 0.2593, 0.2593, 0.2593]], "relaxed_in": "optB86b-vdW", "starting_structure": "a measured one from the Crystallography Open Database", "before_relaxation": {"space_group": "Fd-3m", "origin_choice": 2, "cell": {"a": 10.797}, "sites": [["Cd", "8a", 0.125, 0.125, 0.125], ["In", "16d", 0.5, 0.5, 0.5], ["S", "32e", 0.261, 0.261, 0.261]]}}, "values": {"volume_Å3_per_atom": 23.29, "density_g_per_cm3": 4.79, "formation_energy_eV_per_atom": -0.654, "band_gap_eV": 1.09, "least_direct_gap_eV": 1.21, "magnetic_order": "none"}, "measured": ["Measured at an unlisted temperature: a = 10.797 Å (Hahn and Klingler, Zeitschrift für anorganische und allgemeine Chemie, 1950; COD 9012323). The relaxed volume is 3.6% larger. In the measured cell, the relaxed fractional coordinates put every atom within 0.04 Å of its measured place."], "notes_on_the_results": {"notes": ["Relaxed CdIn₂S₄: space group Fd-3m, 14 atoms in the primitive cell, 23.29 Å³ per atom, 4.79 g/cm³", "Neighbours: Cd has 4 S at 2.54 Å [CdS₄ tetrahedron]. In has 6 S at 2.63 Å [InS₆ octahedron, angles 86 to 94°]. S has 1 Cd at 2.54 Å and 3 In at 2.63 Å. The shortest In–In distance is 3.86 Å.", "Formation energy: −0.654 eV per atom, from hcp Cd (space group P6_3/mmc), tetragonal In (space group I4/mmm) and orthorhombic S₈ (space group Fddd).", "Magnetism: no moments survive from a start with parallel spins.", "Band gap (optB86b-vdW): 1.09 eV, indirect, from a point near k = (0.59, 0.59, 0) to Γ. The least direct gap is 1.21 eV, at Γ. Here k is in the reciprocal axes of the conventional cell."]}, "run_times": {"this_calculation": ["VASP, optB86b-vdW single point, 2 runs (14 atoms): 34 s (16 k-points, spin-polarised, light settings) and 83 s (4×4×4 k-mesh) on 16 vCPUs.", "The learned potential PET-OMat, finite-difference Hessian to precondition DFT's relaxation (14 atoms): 11 s on 4 vCPUs (AMD EPYC).", "VASP, optB86b-vdW relaxation (14 atoms, 16 k-points, 3 steps): 1.8 min on 16 vCPUs (AMD EPYC).", "VASP, optB86b-vdW single point with band energies (14 atoms, 3×3×3 k-mesh, bands at 41 k-points): 3.3 min on 16 vCPUs (AMD EPYC).", "Together these used 1.9 vCPU-hours."]}}